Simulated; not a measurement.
{"formula": "Cu3NbSe2S2", "space_group": "Cmm2", "property": "relaxed structure and formation energy", "method": {"name": "r²SCAN", "program": "dft", "known_error": "On compounds other than oxides and halides in our tests, it missed measured formation enthalpies by 0.06 eV per atom and volumes by 1.6% on average. Its competing phases and elements may have used one too. Put on one zero, their energies agreed within 0.13 meV per atom in nine of ten, but about one magnetic run in fifty ended in another state."}, "notes": ["A learned potential took the relaxation's first steps, and DFT finished it. No distortion of lower symmetry was looked for, except any that an order of spins or orbitals brings, so the crystal may be unstable against one.", "The hull is built from a list of measured and predicted phases of these elements, in the same method. Most of those were relaxed by a learned potential and then loosely by DFT, which in a few left the potential's cell as it was.", "In our tests the cohesive energies of 22 transition metals missed by 0.4 eV per atom on average, and a compound carries its elements' errors in proportion.", "A label such as Cu1 counts that element's sites, in the structure's order.", "The formation energy is relative to fcc Cu, bcc Nb, trigonal Se and orthorhombic S₈.", "Our list of phases has no other structure of this formula, so none was compared.", "The relaxed crystal is itself among the listed phases, one from the Materials Project.", "r²SCAN puts Cu's and Ag's filled d levels too high, so such a compound's gap is typically 0.6 to 1.1 eV too narrow, and can close."], "values": {"formation_energy_eV_per_atom": -0.665, "energy_above_hull_meV_per_atom": 0, "cohesive_energy_eV_per_atom": 4.3, "band_gap_eV": 1.63, "gap_is_direct": false, "least_direct_gap_eV": 2.07, "density_g_per_cm3": 4.85, "volume_Å3_per_atom": 21.63, "magnetic_order": "none", "dimensions_of_bonding": 3, "is_polar": true, "nearest_neighbours_Å": {"Nb–S": 2.31, "Cu–S": 2.33, "Nb–Se": 2.44}, "neighbours": {"Cu1": "2 S at 2.34 Å, 2 Se at 2.46 Å and 2 Nb at 2.76 and 2.81 Å [CuS₂Se₂ tetrahedron]", "Cu2": "2 S at 2.33 Å, 2 Se at 2.48 Å and 2 Nb at 2.79 Å [CuS₂Se₂ tetrahedron]", "Nb": "2 S at 2.31 Å, 2 Se at 2.44 Å and 6 Cu (1 at 2.76, 4 at 2.79 and 1 at 2.81 Å) [NbS₂Se₂ tetrahedron]", "Se": "1 Nb at 2.44 Å and 3 Cu (1 at 2.46 and 2 at 2.48 Å)", "S": "1 Nb at 2.31 Å and 3 Cu (2 at 2.33 and 1 at 2.34 Å)"}, "shortest_distances_of_other_pairs_Å": {"Cu–Cu": 3.87}, "lowest_mixture_of_other_formulas": [{"formula": "Cu3NbSeS3", "space_group": "R3m", "share_of_atoms": 0.5, "formation_energy_eV_per_atom": -0.691, "structure_is_from": "OQMD"}, {"formula": "Cu3NbSe3S", "space_group": "R3m", "share_of_atoms": 0.5, "formation_energy_eV_per_atom": -0.637, "structure_is_from": "OQMD"}], "energy_above_that_mixture_meV_per_atom": -1}, "structure": {"cell": {"a": 7.763, "b": 8.004, "c": 5.568}, "sites": [["Cu", "2a", 0, 0, 0], ["Cu", "4c", 0.25, 0.25, 0.4815], ["Nb", "2a", 0, 0, 0.4952], ["Se", "4d", 0.2585, 0, 0.7445], ["S", "4e", 0, 0.2344, 0.2519]], "relaxed_in": "r²SCAN", "before_relaxation": {"source": "a calculated one from the Materials Project", "space_group": "Cmm2", "cell": {"a": 7.838, "b": 8.052, "c": 5.615}, "sites": [["Cu", "2a", 0, 0, 0], ["Cu", "4c", 0.25, 0.25, 0.4773], ["Nb", "2a", 0, 0, 0.4947], ["Se", "4d", 0.2579, 0, 0.7439], ["S", "4e", 0, 0.2351, 0.2505]]}}, "notes_on_the_results": {"notes": ["Through its 2 Se and 2 S, each Cu shares edges with 2 Nb, and corners with 8 Cu (Cu–S/Se–Cu 108 to 113°). Through its 2 Se and 2 S, Nb shares edges with 6 Cu.", "No moments survive from a start with parallel spins.", "The band gap is indirect, from the zone-boundary point k = (0, 1, 0.5) to the zone-boundary point k = (0, 0, 0.5). The least direct gap lies at the zone-boundary point k = (0, 0, 0.5). Here k is in the reciprocal axes of the conventional cell."]}, "run_times": {"relaxation_and_ground_state": ["The learned potential PET-MAD, first guess at the structure, which DFT may not use (8 atoms): 11 s on 4 vCPUs (AMD EPYC).", "r²SCAN single point, 2 runs (8 atoms): 9 s (48 k-points, spin-polarised) and 15 s (240 k-points) on 4 vCPUs (AMD EPYC).", "r²SCAN relaxation (8 atoms, 48 k-points, 5 steps): 12 s on 4 vCPUs (AMD EPYC).", "r²SCAN single point with band energies, 2 runs (8 atoms, 48 k-points): 10 s (bands at 26 k-points) and 13 s (bands at 65 k-points) on 4 vCPUs (AMD EPYC).", "Together these used 4.7 vCPU-minutes."]}}